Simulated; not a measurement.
{"formula": "CsTlFe2I8", "space_group": "P-3", "property": "relaxed structure and formation energy", "method": {"name": "r²SCAN+U+rVV10 (U = 2.5 eV on Fe)", "program": "our DFT code", "known_error": "On oxides and halides with a U in our tests, it missed measured formation enthalpies by 0.03 eV per atom and volumes by 2% on average. Its competing phases and elements may have used any of our builds. Put on one zero, their energies agreed within 0.13 meV per atom in nine of ten, but about one magnetic run in fifty ended in another state."}, "notes": ["A learned potential took the relaxation's first steps, and DFT finished it. No distortion of lower symmetry was looked for, except any that an order of spins or orbitals brings, so the crystal may be unstable against one.", "The values with spin–orbit coupling rest on a further run, with no atom moved and the spins started along c. All the others leave it out. In our tests on six compounds, our DFT code and VASP differed by 0.01 eV per atom on average in the coupling's effect on the formation energy.", "The hull is built from a list of measured and predicted phases of these elements, in the same method. Most of those were relaxed by a learned potential and then loosely by DFT, which in a few left the potential's cell as it was.", "The energies of the metals with a U, and of O₂, F₂ and Cl₂, each have a shift that is fitted to measured formation enthalpies.", "A label such as I1 counts that element's sites, in the structure's order.", "The formation energy is relative to bcc Cs, hcp Tl, Fe's fitted energy and solid I₂.", "Our list of phases has no other structure of this formula, so none was compared.", "Its gap is called direct or indirect in the zone of the magnetic cell, which is twice as large as the crystal's primitive cell and folds its bands.", "In our tests on five chlorides and bromides, the gap in r²SCAN with a U was up to 1.5 eV too narrow.", "With spin–orbit coupling a gap in r²SCAN+U+rVV10 is usually too narrow, so it needn't be nearer the real one than the gap without.", "r²SCAN+U+rVV10 can choose the wrong magnetic order, or give one to a crystal that really has none."], "caution": "Some of these results are doubtful; see the notes after them.", "structure": {"cell": {"a": 7.395, "c": 11.052}, "sites": [["Cs", "1a", 0, 0, 0], ["Tl", "1b", 0, 0, 0.5], ["Fe", "2d", "1/3", "2/3", 0.2338], ["I", "2d", "1/3", "2/3", 0.0028], ["I", "6g", -0.0074, 0.3499, 0.3048]], "relaxed_in": "r²SCAN+U+rVV10 (U = 2.5 eV on Fe)", "before_relaxation": {"source": "a calculated one from the Alexandria database", "space_group": "P-3", "cell": {"a": 7.613, "c": 11.561}, "sites": [["Cs", "1a", 0, 0, 0], ["Tl", "1b", 0, 0, 0.5], ["Fe", "2d", "1/3", "2/3", 0.2301], ["I", "2d", "1/3", "2/3", 0.0094], ["I", "6g", 0.0095, 0.3508, 0.2992]]}}, "values": {"formation_energy_eV_per_atom": -0.6, "energy_above_hull_meV_per_atom": 58, "band_gap_eV": 1.35, "gap_is_direct": false, "least_direct_gap_eV": 1.39, "density_g_per_cm3": 4.64, "volume_Å3_per_atom": 43.62, "magnetic_order": "antiferromagnetic", "kind_of_order_is_decided_in_this_method": true, "net_moment_μB_per_formula_unit": 0.0, "formation_energy_with_spin_orbit_eV_per_atom": -0.578, "band_gap_with_spin_orbit_eV": 1.25, "dimensions_of_bonding": 3, "is_polar": false, "nearest_neighbours_Å": {"Fe–I": 2.55, "Tl–I": 3.39, "Cs–I": 4.26}, "neighbours": {"Cs": "12 I (6 at 4.26 and 6 at 4.27 Å) [CsI₁₂ cuboctahedron]", "Tl": "6 I at 3.39 Å [TlI₆ octahedron, angles 84 to 96°]", "Fe": "4 I (1 at 2.55 and 3 at 2.56 Å) [FeI₄ tetrahedron]", "I1": "1 Fe at 2.55 Å and 3 Cs at 4.27 Å", "I2": "1 Fe at 2.56 Å, 1 Tl at 3.39 Å (Fe–I–Tl 121°) and 1 Cs at 4.26 Å"}, "lowest_mixture_of_other_formulas": [{"formula": "TlFeI3", "space_group": "Pnma", "share_of_atoms": 0.417, "formation_energy_eV_per_atom": -0.556, "structure_is_from": "the Materials Project"}, {"formula": "CsI3", "space_group": "Pnma", "share_of_atoms": 0.333, "formation_energy_eV_per_atom": -0.954, "structure_is_from": "the Materials Project"}, {"formula": "FeI2", "space_group": "C2/m", "share_of_atoms": 0.25, "formation_energy_eV_per_atom": -0.431, "structure_is_from": "the Materials Project"}], "energy_above_that_mixture_meV_per_atom": 58}, "notes_on_the_results": {"notes": ["Through its 6 I, Tl shares corners with 6 Fe. Through its 4 I, Fe shares corners with 3 Tl. That count leaves out Cs.", "In its magnetic order, a distortion shifts atoms by up to 0.02 Å, which is averaged out in the structure that is given.", "Occupations of the d shells' natural orbitals, out of 1 for each spin, with U = 2.5 eV on Fe: Fe, majority 1.00 × 5 and minority 0.33, 0.31 × 2, 0.11 × 2.", "Its band edges weren't searched for again with spin–orbit coupling, so its gap with that may be too wide."]}, "run_times": {"relaxation_and_ground_state": ["The learned potential PET-OMat, first guess at the structure, which DFT may not use (12 atoms): 7 s on 4 vCPUs (Intel Xeon).", "Our DFT code, r²SCAN+U+rVV10 single point, 5 runs (12 atoms, spin-polarised): from 19 s (18 k-points, light settings) to 31 s (24 k-points) on 4 vCPUs (Intel Xeon), summing to 2.1 min.", "Our DFT code, r²SCAN+U+rVV10 single point, 6 runs (24 atoms, spin-polarised, light settings): from 6 s (9 k-points) to 18 s (16 k-points) on 16 vCPUs (AMD EPYC), summing to 76 s.", "Our DFT code, r²SCAN+U+rVV10 relaxation, 5 runs (spin-polarised): from 16 s (12 atoms, 18 k-points, 8 steps) to 60 s (24 atoms, 48 k-points, 4 steps) on 16 vCPUs (AMD EPYC), summing to 2.6 min.", "Our DFT code, r²SCAN+U+rVV10 single point (12 atoms, 18 k-points, light settings): 37 s on 4 vCPUs (Intel Xeon).", "Our DFT code, r²SCAN+U+rVV10 single point with band energies, 4 runs (24 atoms, spin-polarised): from 37 s (8 k-points, bands at 13 k-points) to 2.9 min (48 k-points, bands at 77 k-points) on 16 vCPUs, summing to 8.6 min.", "Our DFT code, r²SCAN+U+rVV10+SOC single point with band energies (24 atoms, 8 k-points, bands at 13 k-points): 2.5 min on 16 vCPUs (Intel Xeon).", "Together these used 4.2 vCPU-hours."]}}